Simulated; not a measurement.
{"formula": "Ta2FePtSn2", "space_group": "I-42d", "property": "band gap under pressure", "method": {"name": "r²SCAN, from cells of slightly less and more volume with the shape and atoms relaxed, at 0 K", "program": "dft", "known_error": "In our tests of r²SCAN on nine mostly stiff crystals without moments, the gap's dE/d ln V was on average 1.0 eV from the measured one and its dE/dP 7 meV per GPa, though a soft crystal's error per GPa can be many times that."}, "notes": ["The slopes leave out spin–orbit coupling, which can change them.", "The remaining notes are on the crystal's structure and ground state.", "r²SCAN puts the magnetic metals Cr, Fe and Co too low in energy beside many of their compounds, so one that has been made can seem unstable, most of all where that element is among its competing phases.", "In an intermetallic compound, boride, carbide or silicide of a transition metal, the gap in r²SCAN can be too wide as well as too narrow."], "caution": "Some of these results are doubtful; see the notes after them.", "structure": {"cell": {"a": 6.107, "c": 12.094}, "sites": [["Ta", "8d", 0.2348, 0.25, 0.125], ["Fe", "4a", 0, 0, 0], ["Pt", "4b", 0, 0, 0.5], ["Sn", "8d", 0.7638, 0.25, 0.125]], "relaxed_in": "r²SCAN", "starting_structure": "a calculated one from the Open Quantum Materials Database"}, "values": {"gap_slope_with_pressure_meV_per_GPa": 3.4, "gap_slope_with_log_volume_eV": -0.61, "least_direct_gap_slope_with_log_volume_eV": -0.91, "hydrostatic_bulk_modulus_GPa": 181}, "ground_state": {"method": "r²SCAN", "program": "dft", "energy_above_hull_meV_per_atom": 9, "band_gap_eV": 1.0, "band_gap_with_spin_orbit_eV": 0.95, "magnetic_order": "none"}, "notes_on_the_results": {"notes": ["With 2% less and more volume (steps of 0.02 in ln V), and the shape and atoms relaxed, the pressure changes by +3.79 and −3.47 GPa, which is a bulk modulus of 181 GPa. Each 1% of volume changes a by 0.33% and c by 0.34%.", "The r²SCAN gap changes by +12 meV when squeezed and by −12 meV when stretched, so dE/d ln V is −0.61 eV and dE/dP is 3.4 meV per GPa.", "The least direct gap changes by +18 meV when squeezed and by −19 meV when stretched, so its dE/d ln V is −0.91 eV and its dE/dP is 5.0 meV per GPa.", "A slope of under 1 eV in the volume is within the method's error, so even its sign is unsure.", "The remaining notes are on the crystal's structure and ground state.", "The crystal lies 9 meV per atom above another structure of this formula, one from our own calculations in space group R3m."]}, "run_times": {"this_property": ["r²SCAN relaxation in a fixed cell, 5 runs (12 atoms, 200 k-points): from 12 s (2 steps) to 28 s (4 steps) on 16 vCPUs (AMD EPYC), summing to 91 s.", "r²SCAN single point with band energies, 3 runs (12 atoms, bands at 32 k-points): from 25 s to 27 s (both of those: 75 k-points) on 4 vCPUs (AMD EPYC), summing to 78 s.", "Together these used 29 vCPU-minutes."]}}